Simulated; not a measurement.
{"formula": "Ge3MoF9", "space_group": "Cc", "property": "relaxed structure and formation energy", "method": {"name": "r²SCAN+U (U = 2.7 eV on Mo)", "program": "dft", "known_error": "On oxides and halides with a U in our tests, it missed measured formation enthalpies by 0.03 eV per atom and volumes by 1% on average. Its competing phases and elements may have used any of our builds. Put on one zero, their energies agreed within 0.13 meV per atom in nine of ten, but about one magnetic run in fifty ended in another state."}, "notes": ["DFT took every step of the relaxation. No distortion of lower symmetry was looked for, except any that an order of spins or orbitals brings, so the crystal may be unstable against one.", "The hull is built from a list of measured and predicted phases of these elements, in the same method. Most of those were relaxed by a learned potential and then loosely by DFT, which in a few left the potential's cell as it was.", "The energies of the metals with a U, and of O₂, F₂ and Cl₂, each have a shift that is fitted to measured formation enthalpies.", "In our tests on fluorides of Cr and Co, the method favoured the metal's higher valence by about 0.2 eV per metal atom, which bears on the energy above the hull.", "A label such as Ge1 counts that element's sites, in the structure's order.", "The formation energy is relative to diamond Ge, Mo's fitted energy and F₂'s fitted energy.", "The gap in r²SCAN+U may be too narrow, but a U on Mo or W can also open a gap in a crystal that is really a metal.", "r²SCAN+U can choose the wrong magnetic order, or give one to a crystal that really has none."], "caution": "Some of these results are doubtful; see the notes after them.", "structure": {"cell": {"a": 13.357, "b": 7.62, "c": 10.141, "beta": 119.85}, "sites": [["Ge", "4a", 0, 0.0436, 0], ["Ge", "4a", 0.0662, 0.371, 0.7869], ["Ge", "4a", 0.2811, -0.0006, 0.9059], ["Mo", "4a", 0.2753, 0.3764, 0.6292], ["F", "4a", 0.0308, 0.2708, 0.9784], ["F", "4a", 0.1274, 0.1368, 0.8225], ["F", "4a", 0.2183, 0.1035, 0.2251], ["F", "4a", 0.1307, 0.398, 0.6517], ["F", "4a", 0.1933, 0.1927, 0.4617], ["F", "4a", 0.2122, 0.4352, -0.0487], ["F", "4a", 0.3614, 0.4325, 0.2977], ["F", "4a", 0.338, 0.2012, 0.8001], ["F", "4a", 0.4185, 0.3595, 0.5988]], "relaxed_in": "r²SCAN+U (U = 2.7 eV on Mo)", "before_relaxation": {"source": "a calculated one from the Alexandria database", "space_group": "Cc", "cell": {"a": 14.362, "b": 6.745, "c": 11.331, "beta": 118.35}, "sites": [["Ge", "4a", 0, 0.0348, 0], ["Ge", "4a", 0.0661, 0.4311, 0.8573], ["Ge", "4a", 0.2334, 0.0358, 0.8625], ["Mo", "4a", 0.2969, 0.3493, 0.6512], ["F", "4a", 0.0069, 0.3274, 0.973], ["F", "4a", 0.0874, 0.1434, 0.8401], ["F", "4a", 0.1558, 0.1253, 0.2174], ["F", "4a", 0.1886, 0.2944, 0.7203], ["F", "4a", 0.2041, 0.1763, 0.4819], ["F", "4a", 0.2041, 0.4147, 0.0201], ["F", "4a", 0.3757, 0.4514, 0.3148], ["F", "4a", 0.3857, 0.1225, 0.7725], ["F", "4a", 0.4074, 0.4025, 0.5768]]}}, "values": {"formation_energy_eV_per_atom": -2.337, "energy_above_hull_meV_per_atom": 47, "band_gap_eV": 4.06, "gap_is_direct": false, "least_direct_gap_eV": 4.12, "density_g_per_cm3": 3.6, "volume_Å3_per_atom": 17.21, "magnetic_order": "ferromagnetic", "kind_of_order_is_decided_in_this_method": false, "net_moment_μB_per_formula_unit": 3.0, "dimensions_of_bonding": 2, "is_polar": true, "nearest_neighbours_Å": {"Ge–F": 1.77, "Mo–F": 2.01}, "neighbours": {"Ge1": "3 F (1 at 1.82, 1 at 1.95 and 1 at 1.97 Å) [GeF₃ trigonal pyramid]", "Ge2": "4 F (3 at 1.89 to 1.96 and 1 at 2.34 Å) [GeF₄, all to one side, with angles of 78 to 163°]", "Ge3": "4 F (1 at 1.77 and 3 at 2.07 to 2.22 Å) [GeF₄, all to one side, with angles of 84 to 168°]", "Mo": "6 F at 2.01 to 2.12 Å [MoF₆ octahedron, angles 85 to 95°]", "F1": "2 Ge at 1.82 and 2.34 Å (124° apart)", "F2": "2 Ge at 1.92 and 2.07 Å (142° apart)", "F3": "1 Ge at 1.77 Å", "F4, F5, F6, F7 and F9": "1 Ge at 1.89 to 2.12 Å and 1 Mo at 2.05 to 2.12 Å (Ge–F–Mo 124 to 147°)", "F8": "1 Mo at 2.01 Å and 1 Ge at 2.22 Å (Mo–F–Ge 141°)"}, "shortest_distances_of_other_pairs_Å": {"Ge–Mo": 3.68, "Ge–Ge": 3.69}, "lowest_mixture_of_other_formulas": [{"formula": "Ge5F12", "space_group": "P2_1/c", "share_of_atoms": 0.654, "formation_energy_eV_per_atom": -2.331, "structure_is_from": "the Materials Project"}, {"formula": "MoF3", "space_group": "R-3c", "share_of_atoms": 0.308, "formation_energy_eV_per_atom": -2.795, "structure_is_from": "the Materials Project"}, {"formula": "Ge", "share_of_atoms": 0.038}], "energy_above_that_mixture_meV_per_atom": 47}, "notes_on_the_results": {"notes": ["The lowest orders that were compared lie within 1 meV per magnetic atom of each other, so in this method the crystal would order only below about 10 K, if at all, unless other pairs of spins couple more strongly.", "The crystal's relaxation moved far from the starting structure.", "Through its 3 F, Ge1 shares corners with 1 Ge (Ge–F–Ge 124°) and 2 Mo. Through its 4 F, Ge2 shares corners with 2 Ge (Ge–F–Ge 124 to 142°) and 2 Mo. Through its 4 F, Ge3 shares corners with 1 Ge (Ge–F–Ge 142°) and 2 Mo. Through its 6 F, Mo shares corners with 6 Ge.", "The strongest bonds, judged by their lengths, form layers, and the shortest contact between those is Ge–F at 2.34 Å.", "Started from a learned potential's guess instead, DFT ends with 26 of the 26 atoms over 0.15 Å from the places that are given, by up to 2.30 Å for F, in a cell that is strained by up to 9%, and with other spins. That is 1641 meV higher for all 26 atoms together, or 63 meV per atom.", "The magnetic order is undecided, since the lowest states are too close to rank with confidence.", "The gap depends on the order: in r²SCAN+U and on the same k-points, another state, with opposed spins and no net moment, has a gap that is 0.13 eV wider.", "Occupations of the d shells' natural orbitals, out of 1 for each spin, with U = 2.7 eV on Mo: Mo, majority 0.98 × 3, 0.23 × 2 and minority 0.20 × 2, 0.09, 0.08 × 2.", "The band gap is indirect, from Γ to a point near k = (0, 0.44, 0). Both edges of the gap belong to the majority spin. The least direct gap within one spin lies at a point near k = (0, 0.4, 0). Here k is in the reciprocal axes of the conventional cell."]}, "run_times": {"relaxation_and_ground_state": ["The learned potential PET-MAD, first guess at the structure, which DFT may not use (26 atoms): 18 s on 4 vCPUs (Intel Xeon).", "r²SCAN+U single point, 35 runs (spin-polarised): from 13 s (26 atoms, 30 k-points, light settings) to 81 s (52 atoms, 50 k-points, light settings) on 16 vCPUs (AMD EPYC), summing to 19 min.", "r²SCAN+U single point, 4 runs (26 atoms, light settings): from 27 s (3×3×3 k-mesh) to 45 s (15 k-points, spin-polarised) on 4 vCPUs (AMD EPYC), summing to 2.2 min.", "r²SCAN+U search for the lowest filling of the orbitals, 2 runs (26 atoms, 9 k-points, spin-polarised, light settings): 5.0 to 5.3 min each on 4 vCPUs (AMD EPYC).", "r²SCAN+U relaxation, 9 runs (26 atoms, spin-polarised): from 14 s (16 k-points, 2 steps) to 2.5 min (100 k-points, 2 steps) on 16 vCPUs, summing to 13 min.", "r²SCAN+U single point with band energies, 3 runs (26 atoms, 100 k-points, spin-polarised): from 46 s (bands at 15 k-points) to 86 s (bands at 67 k-points) on 16 vCPUs (AMD EPYC), summing to 3.2 min.", "Together these used 10 vCPU-hours."]}}